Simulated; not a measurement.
{"formula": "Rb2TeO4", "space_group": "C2/m", "property": "band gap", "method": {"name": "HSE06, without phonons or spin–orbit coupling, but for the values that name the coupling", "program": "dft", "known_error": "In our tests on crystals other than halides to which it gave 4 to 6 eV, HSE06 missed 14 measured band gaps by 0.4 eV on average, nearly always too narrow, and 28 edges of absorption by as much, either way."}, "notes": ["The change that spin–orbit coupling makes to the gap is from HSE06 made self-consistent with it.", "Coordinates of k are in the reciprocal axes of the conventional cell."], "values": {"band_gap_eV": 4.6, "gap_type": "indirect", "valence_top_at": "zone-boundary point k = (1, 0, −0.5)", "conduction_bottom_at": "Γ", "least_direct_gap_eV": 4.74, "least_direct_gap_at": "Γ", "band_gap_with_spin_orbit_eV": 4.61, "least_direct_gap_with_spin_orbit_eV": 4.75}, "structure": {"cell": {"a": 12.979, "b": 6.329, "c": 7.934, "beta": 116.13}, "sites": [["Rb", "4i", 0.0104, 0, 0.2359], ["Rb", "4i", 0.3451, 0, 0.254], ["Te", "4i", 0.3253, 0, 0.7768], ["O", "4i", 0.1709, 0, 0.6247], ["O", "4i", 0.4097, 0, 0.6441], ["O", "8j", 0.1419, 0.2635, 0.0776]], "relaxed_in": "r²SCAN", "starting_structure": "a calculated one from the Open Quantum Materials Database"}, "ground_state": {"method": "r²SCAN", "program": "dft", "energy_above_hull_meV_per_atom": 0, "band_gap_eV": 3.39, "band_gap_with_spin_orbit_eV": 3.4, "magnetic_order": "none"}, "run_times": {"this_property": ["HSE06 single point with band energies, 2 runs (14 atoms): 10 s (16 k-points, bands at 1 k-point) and 20 s (3×3×3 k-mesh, bands at 5 k-points) on 16 vCPUs (Intel Xeon).", "HSE06+SOC single point with band energies (14 atoms, 16 k-points, bands at 1 k-point): 90 s on 16 vCPUs (Intel Xeon).", "Together these used 32 vCPU-minutes."]}}